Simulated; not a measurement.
{"formula": "C6H15N3O10P2", "space_group": "P2_1", "property": "orbital make-up of the electronic states", "method": {"name": "r²SCAN+rVV10, with Löwdin's projections of the states", "program": "our DFT code", "known_error": "In our tests on 61 crystals, our DFT code and VASP agreed within 0.05 eV on a centre and 1 point on a share nine times in ten, but another choice of orbitals often changes a share by 10 to 60% of itself, and typically moves a centre by 0.1 eV, or by 0.3 for an early metal's d and 0.7 for a metal's p."}, "notes": ["Our DFT code projects the states on free atoms' orbitals, made orthogonal by Löwdin's method, and our own script averages over energy, so counts and shares are approximate.", "A shell's centre is the mean energy of the middle 80% of its filled states, over all its element's atoms, and its marks are the means around their 10% and 90% points. Its count includes its share of the bonds, so a formally empty shell has one too.", "Energies are from the valence-band top, and states are counted down to −12 eV. A shell may have gaps between its marks, so its centre is a mean and needn't be a level. Weight in a distant band can pull a mark far out, and the centre too.", "The shares of the highest filled and the lowest empty state are means over any states that are degenerate with them. Those within 0.3 eV can differ, since a flatter band nearby can outweigh that state.", "The rest of the states lies in shells that aren't named, such as most elements' outer s, or in no orbital, as between the atoms.", "The remaining notes are on the crystal's structure and ground state.", "In a crystal of molecules, the gap in r²SCAN+rVV10 was typically 35 to 45% narrower than by G₀W₀ in our tests."], "caution": "Some of these results are doubtful; see the notes after them.", "values": {"filled_shells": {"C 2p": {"electrons_per_atom": 2.6, "centre_eV": -5.06, "lower_mark_eV": -9.4, "upper_mark_eV": -0.7}, "H 1s": {"electrons_per_atom": 0.5, "centre_eV": -6.86, "lower_mark_eV": -10.3, "upper_mark_eV": -3.4}, "P 3p": {"electrons_per_atom": 1.1, "centre_eV": -5.84, "lower_mark_eV": -8.5, "upper_mark_eV": -3.2}, "O 2p": {"electrons_per_atom": 5.0, "centre_eV": -3.36, "lower_mark_eV": -7.9, "upper_mark_eV": -0.9}, "N 2p": {"electrons_per_atom": 3.7, "centre_eV": -6.3, "lower_mark_eV": -10.4, "upper_mark_eV": -2.0}}, "shares_within_0.3_eV_of_the_valence_band_top_percent": {"C 2p": 80, "O 2p": 13, "N 2p": 4, "H 1s": 2, "the rest": 1}, "shares_within_0.3_eV_of_the_conduction_band_bottom_percent": {"C 2p": 54, "N 2p": 33, "O 2p": 4, "H 1s": 2, "the rest": 8}, "shares_of_the_highest_filled_state_percent": {"C 2p": 84, "O 2p": 9, "N 2p": 4, "H 1s": 2, "the rest": 1}, "shares_of_the_lowest_empty_state_percent": {"C 2p": 54, "N 2p": 33, "O 2p": 4, "H 1s": 2, "the rest": 8}}, "structure": {"cell": {"a": 8.729, "b": 8.878, "c": 8.844, "beta": 110.5}, "sites": [["C", "2a", 0.014, 0, 0.3774], ["C", "2a", 0.0772, 0.7283, 0.7027], ["C", "2a", 0.1452, 0.0951, 0.4254], ["C", "2a", 0.3216, 0.0669, 0.5149], ["C", "2a", 0.3937, 0.5515, 0.4961], ["C", "2a", 0.4239, 0.0659, 0.4048], ["H", "2a", 0.0063, 0.8799, 0.3894], ["H", "2a", 0.014, 0.4101, 0.9789], ["H", "2a", 0.1363, 0.6476, 0.3462], ["H", "2a", 0.1581, 0.8206, 0.7575], ["H", "2a", 0.1571, 0.3325, 0.3952], ["H", "2a", 0.2385, 0.5422, 0.7594], ["H", "2a", 0.2591, 0.9435, 0.2129], ["H", "2a", 0.2798, 0.5895, 0.088], ["H", "2a", 0.2814, 0.0539, 0.9283], ["H", "2a", 0.3354, 0.9583, 0.5763], ["H", "2a", 0.3348, 0.2677, 0.0762], ["H", "2a", 0.3705, 0.153, 0.6073], ["H", "2a", 0.383, 0.8359, 0.3576], ["H", "2a", 0.4042, 0.1687, 0.3333], ["H", "2a", 0.4555, 0.9271, 0.2281], ["P", "2a", 0.0062, 0.1644, 0.9075], ["P", "2a", 0.473, 0.4657, 0.048], ["O", "2a", 0.0145, 0.6452, 0.2751], ["O", "2a", 0.0643, 0.8218, 0.0715], ["O", "2a", 0.099, 0.5484, 0.0478], ["O", "2a", 0.1874, 0.1521, 1.0054], ["O", "2a", 0.3187, 0.6723, 0.4385], ["O", "2a", 0.3334, 0.4231, 0.4802], ["O", "2a", 0.3383, 0.9812, 0.8758], ["O", "2a", 0.4011, 0.6042, 0.1097], ["O", "2a", 0.409, 0.4544, 0.8674], ["O", "2a", 0.4407, 0.321, 0.1329], ["N", "2a", 0.0839, 0.2366, 0.3728], ["N", "2a", 0.1217, 0.5855, 0.7003], ["N", "2a", 0.3764, 0.9349, 0.2933]], "relaxed_in": "r²SCAN+rVV10", "starting_structure": "a measured one from the Crystallography Open Database"}, "ground_state": {"method": "r²SCAN+rVV10", "program": "our DFT code", "energy_above_hull_meV_per_atom": 99, "magnetic_order": "none"}, "notes_on_the_results": {"notes": ["What a shell has below the lowest energy that is counted, as in the 2s bands of N, O and F, is left out, so its count can be short. That limit may run through a band here, so the marks and centres of H 1s and N 2p may depend on it."]}, "run_times": {"this_property": ["Our DFT code, r²SCAN+rVV10 single point with density of states (72 atoms, 3×3×3 k-mesh, 7×7×7 k-mesh for the density of states): 3.6 min on 16 vCPUs (AMD EPYC)."]}}